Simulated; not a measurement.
{"formula": "LaPS4", "space_group": "P2_1/m", "property": "Bader charges", "method": {"name": "r²SCAN+rVV10, with Bader's analysis of the density", "program": "our DFT code", "known_error": "In our tests on over 100 crystals, our DFT code's and VASP's mean charges of an element differed by 0.01 e in the median, and by about 0.3 e at most, in perchlorates, where our DFT code's match a calculation with all the electrons."}, "notes": ["A Bader charge is not an oxidation state: in a salt it's usually smaller, and in an alloy it also counts how the atoms share the space.", "Our own script averages the atoms' charges, and gives any maximum of the density on a bond between two like atoms of a non-metal or metalloid to those atoms.", "The remaining notes are on the crystal's structure and ground state.", "The gap in r²SCAN+rVV10 is typically 20 to 30% too narrow, by our tests."], "caution": "The crystal's structure or ground state is in some doubt; see the notes after the results.", "structure": {"cell": {"a": 5.755, "b": 8.884, "c": 5.893, "beta": 100.14}, "sites": [["La", "2e", 0.1273, 0.25, 0.1904], ["P", "2e", 0.6116, 0.25, 0.6927], ["S", "2e", 0.2583, 0.25, 0.6953], ["S", "2e", 0.6497, 0.25, 0.3577], ["S", "4f", 0.2252, 0.5731, 0.1209]], "relaxed_in": "r²SCAN+rVV10", "starting_structure": "a calculated one from the Alexandria database"}, "values": {"mean_charges_e": {"La": 1.98, "P": 1.69, "S": -0.92}, "mean_basin_volumes_Å3": {"La": 21.5, "P": 9.9, "S": 29.2}}, "ground_state": {"method": "r²SCAN+rVV10", "program": "our DFT code", "energy_above_hull_meV_per_atom": 76, "magnetic_order": "none"}, "notes_on_the_results": {"notes": ["The remaining notes are on the crystal's structure and ground state.", "The crystal lies 76 meV per atom above another structure of this formula, one from the Materials Project in space group I4_1/acd."]}, "run_times": {"this_property": ["Our DFT code, r²SCAN+rVV10 single point with Bader charges (12 atoms, 150 k-points): 9 s on 16 vCPUs (AMD EPYC)."]}}